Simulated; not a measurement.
{"material": "4 layers of MoSi₂N₄, stacked as AbBcBbA BcCaCcB CaAbAaC AbBcBbA", "series": ["4 layers of MoSi₂N₄: the stacking changes", "MoSi₂N₄ in rhombohedral (ABC) stacking: the number of layers changes"], "method": "Plane-wave PAW DFT in VASP, with static nuclei and a dipole correction, for a free-standing stack. It's relaxed in r²SCAN+rVV10 at 550 eV and 15×15 k-points, and again in each of rev-vdW-DF2, optB86b-vdW and LDA, on that method's own lattice. The lattice is the lone layer's. HSE06-D3(BJ) gives single points on the r²SCAN+rVV10 structures, at 450 eV and 6×6 k-points. Levels are generalised Kohn–Sham ones, on the mesh and the lines of symmetry, or for HSE06 on its mesh and at the main method's edges and valleys. Spin–orbit coupling is left out unless it's named, and starts with spin were tried in r²SCAN+rVV10. Each layer's type of structure is assumed, and it may never have been made in that form. The stacking is chosen, and keeps its threefold symmetry. It needn't be the lowest. The FFT grids are set by hand, so that compared runs share them, and VASP warns wherever one is under its accurate size.", "definitions": "A stacking's letters are its planes' sites from the bottom, with capitals for the anions and a space between layers. Two layers are parallel if the sites run the same way from the first plane of each to its second. The binding energy is against the layers alone on the same lattice, per area of one interface, and a spacing is between the facing planes of atoms. The potential's step is the electrostatic potential in the vacuum above less that below, and so is positive where the dipole points up. An electron's vacuum level is that much higher below than above. The polarisation is the dipole per area, which is ε₀ times the step. The moved electrons are those that cross the middle of a gap as the layers are put together.", "known_errors": ["Against measurements, r²SCAN+rVV10's mean absolute error, as a share of their mean, is 16% for the steps of BN's and four dichalcogenides' parallel stacks of 2 to 6 layers (chiefly Wang et al., arXiv:2108.07659, and Cao et al., arXiv:2407.20303; 14 values, mostly too low; 18% in changes between like cases, with 13 of 16 the right way; mark met); 0.3% for hexagonal layers' lattice constants, against their bulk crystals' (11 values, mostly too high; 2.2% in changes between like cases, with 53 of 53 the right way; mark met); 1.6% for the distances between layers' middles, against their bulk crystals' (13 values, mostly too high; 3.4% in changes between like cases, with 67 of 67 the right way; mark met). The marks are our own, and were set beforehand.", "r²SCAN+rVV10's steps are 10% off measured ones in bilayers and 20% in thicker stacks, for BN and dichalcogenides. It puts MoS₂'s above those of WS₂, MoSe₂ and WSe₂, where the one study of all four puts it lowest.", "The LDA has no long-range dispersion. Its binding energies in an early sample of bilayers differ from r²SCAN+rVV10's by 34% (144 cases, mostly below, and 50% at worst).", "Band edges and gaps weren't checked against measurements. These methods' gaps, HSE06's included, are usually under a free layer's quasiparticle gap."], "layers": [{"layer": "MoSi₂N₄", "structure": "of MoSi₂N₄'s type", "r²SCAN+rVV10": {"own_lattice_constant_A": 2.891, "strain_percent": 0.0, "size_of_its_own_step_V": 0.0}}], "each_layer_against_the_one_below": ["parallel", "parallel", "parallel"], "lattice_constant_A": {"r²SCAN+rVV10": 2.891, "rev-vdW-DF2": 2.903, "optB86b-vdW": 2.903, "LDA": 2.878}, "binding_energy_meV_per_A2": {"r²SCAN+rVV10": 26.8, "LDA": 9.08}, "spacings_from_the_bottom_A": {"r²SCAN+rVV10": [2.991, 2.988, 2.991], "rev-vdW-DF2": [2.992, 2.99, 2.992], "optB86b-vdW": [2.986, 2.984, 2.986], "LDA": [2.998, 2.996, 2.998]}, "potential's_step_mV": {"r²SCAN+rVV10": 394.4, "rev-vdW-DF2": 410.8, "optB86b-vdW": 414.0, "LDA": 408.0, "HSE06-D3(BJ)": 382.1}, "methods_agree_on_its_sign": "yes", "polarisation_pC_per_m": {"r²SCAN+rVV10": 3.492, "rev-vdW-DF2": 3.637, "optB86b-vdW": 3.666, "LDA": 3.613, "HSE06-D3(BJ)": 3.383}, "rise_of_the_mean_potential_at_the_atoms_from_each_layer_to_the_next_mV": {"r²SCAN+rVV10": [132.8, 132.1, 126.2], "rev-vdW-DF2": [137.3, 137.4, 132.9], "rev-vdW-DF2 with spin–orbit coupling": [137.2, 137.4, 132.9], "optB86b-vdW": [138.1, 138.3, 134.2], "LDA": [136.8, 136.4, 131.2], "HSE06": [128.8, 128.0, 122.2]}, "electrons_moved_up_across_each_gap_1e12_per_cm2": {"r²SCAN+rVV10": [-2.64, -2.67, -2.65]}, "gap_eV": {"r²SCAN+rVV10": 1.501, "rev-vdW-DF2": 1.325, "rev-vdW-DF2 with spin–orbit coupling": 1.321, "optB86b-vdW": 1.324, "LDA": 1.322, "HSE06": 1.988}, "valence_and_conduction_edges_against_the_vacuum_above_eV": {"r²SCAN+rVV10": [-5.061, -3.56], "rev-vdW-DF2": [-5.156, -3.831], "rev-vdW-DF2 with spin–orbit coupling": [-5.157, -3.836], "optB86b-vdW": [-5.114, -3.79], "LDA": [-5.136, -3.813], "HSE06": [-5.48, -3.492]}, "their_places": {"r²SCAN+rVV10": ["Γ, with 89%, 11%, 0% and 0% on the layers from the bottom", "K, with 0%, 0%, 0% and 100% on the layers from the bottom"], "rev-vdW-DF2 with spin–orbit coupling": ["Γ, with 89%, 11%, 0% and 0% on the layers from the bottom", "K, with 0%, 0%, 0% and 100% on the layers from the bottom"], "HSE06": ["Γ, with 89%, 10%, 0% and 0% on the layers from the bottom", "K, with 0%, 0%, 0% and 100% on the layers from the bottom"]}, "r²SCAN+rVV10_structure": {"cell_A": [[2.5036, -1.4454, 0.0], [2.5036, 1.4454, 0.0], [0.0, 0.0, 52.0]], "fractional_positions": {"N": "0.0000 0.0000 0.1465; 0.3333 0.3333 0.1894; 0.3333 0.3333 0.2373; 0.0000 0.0000 0.2802; 0.3333 0.3333 0.3377; 0.6667 0.6667 0.3805; 0.6667 0.6667 0.4284; 0.3333 0.3333 0.4713; 0.6667 0.6667 0.5287; 0.0000 0.0000 0.5716; 0.0000 0.0000 0.6195; 0.6667 0.6667 0.6623; 0.0000 0.0000 0.7198; 0.3333 0.3333 0.7627; 0.3333 0.3333 0.8106; 0.0000 0.0000 0.8535", "Si": "0.3333 0.3333 0.1561; 0.3333 0.3333 0.2707; 0.6667 0.6667 0.3472; 0.6667 0.6667 0.4618; 0.0000 0.0000 0.5382; 0.0000 0.0000 0.6528; 0.3333 0.3333 0.7293; 0.3333 0.3333 0.8440", "Mo": "0.6667 0.6667 0.2134; 0.0000 0.0000 0.4045; 0.3333 0.3333 0.5955; 0.6667 0.6667 0.7866"}}, "run_times": ["r²SCAN+rVV10 relaxation in VASP, 3 runs (7 atoms): 217 to 278 s each on 16 vCPUs (AMD EPYC).", "r²SCAN+rVV10 relaxation in VASP, 2 runs (28 atoms): 923 to 1,814 s each on 32 vCPUs (AMD EPYC).", "r²SCAN+rVV10 single point and bands in VASP (28 atoms): 1,028 s on 32 vCPUs (Intel Xeon).", "rev-vdW-DF2 relaxation in VASP (7 atoms): 238 s on 8 vCPUs (AMD EPYC).", "rev-vdW-DF2 relaxation in VASP (28 atoms): 906 s on 32 vCPUs (AMD EPYC).", "rev-vdW-DF2 relaxation in VASP (7 atoms): 650 s on 16 vCPUs (AMD EPYC).", "rev-vdW-DF2 single point and bands in VASP (28 atoms): 749 s on 32 vCPUs (AMD EPYC).", "rev-vdW-DF2 single point and bands with spin–orbit coupling in VASP (28 atoms): 3,290 s on 32 vCPUs (AMD EPYC).", "optB86b-vdW relaxation in VASP (7 atoms): 247 s on 8 vCPUs (AMD EPYC).", "optB86b-vdW relaxation in VASP (28 atoms): 1,014 s on 32 vCPUs (AMD EPYC).", "optB86b-vdW relaxation in VASP (7 atoms): 90 s on 16 vCPUs (AMD EPYC).", "optB86b-vdW single point and bands in VASP (28 atoms): 676 s on 32 vCPUs (AMD EPYC).", "LDA relaxation in VASP (7 atoms): 139 s on 8 vCPUs (AMD EPYC).", "LDA relaxation in VASP (28 atoms): 1,731 s on 32 vCPUs (AMD EPYC).", "LDA relaxation in VASP (7 atoms): 63 s on 16 vCPUs (AMD EPYC).", "LDA single point and bands in VASP (28 atoms): 847 s on 32 vCPUs (AMD EPYC).", "r²SCAN+rVV10 single points with spin in VASP (28 atoms): 2,046 s on 32 vCPUs (AMD EPYC).", "r²SCAN+rVV10 single points of the layers, together and alone, in VASP (28 atoms): 1,013 s on 32 vCPUs (AMD EPYC).", "HSE06-D3(BJ) single point in VASP (28 atoms): 1,879 s on 32 vCPUs (AMD EPYC)."]}